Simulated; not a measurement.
{"formula": "ZrOS", "space_group": "P4/nmm", "property": "Bader charges", "method": {"name": "r²SCAN, with Bader's analysis of the density", "program": "our DFT code", "known_error": "In our tests on over 100 crystals, our DFT code's and VASP's mean charges of an element differed by 0.01 e in the median, and by about 0.3 e at most, in perchlorates, where our DFT code's match a calculation with all the electrons."}, "notes": ["A Bader charge is not an oxidation state: in a salt it's usually smaller, and in an alloy it also counts how the atoms share the space.", "Our own script averages the atoms' charges, and gives any maximum of the density on a bond between two like atoms of a non-metal or metalloid to those atoms.", "The remaining notes are on the crystal's structure and ground state.", "A real form can lie above another if it is made at high pressure or temperature. DFT can also misrank two forms, as r²SCAN puts rutile above anatase, and hcp Co above bcc.", "The gap in r²SCAN is typically 20 to 30% too narrow, by our tests."], "caution": "The crystal's structure or ground state is in some doubt; see the notes after the results.", "structure": {"origin_choice": 2, "cell": {"a": 3.601, "c": 6.377}, "sites": [["Zr", "2c", 0.25, 0.25, 0.1958], ["O", "2a", 0.75, 0.25, 0], ["S", "2c", 0.25, 0.25, 0.6288]], "relaxed_in": "r²SCAN", "starting_structure": "a calculated one from the Materials Project"}, "values": {"mean_charges_e": {"Zr": 2.45, "O": -1.32, "S": -1.13}, "mean_basin_volumes_Å3": {"Zr": 10.8, "O": 10.2, "S": 20.4}}, "ground_state": {"method": "r²SCAN", "program": "our DFT code", "energy_above_hull_meV_per_atom": 29, "magnetic_order": "none"}, "notes_on_the_results": {"notes": ["The remaining notes are on the crystal's structure and ground state.", "The crystal lies 29 meV per atom above another structure of this formula, a measured one (COD 9009070) in space group P2_13."]}, "run_times": {"this_property": ["Our DFT code, r²SCAN single point with Bader charges (6 atoms, 400 k-points): 3 s on 4 vCPUs (AMD EPYC)."]}}